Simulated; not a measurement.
{"subject": "Diffusion of one Au adatom on Cu(100) under 3% of biaxial tension", "series": ["Adatoms on Cu(100) under 3% of biaxial tension, in which the adatom changes", "Au adatoms on Cu(100), under strain, in which the biaxial strain changes"], "substrate": "The cell has Cu₈₀ and one adatom, in 10.37 × 10.37 Å at 90°, and is 22.6 Å high. It was cut from the fcc crystal (a = 3.561 Å in r²SCAN+rVV10), with close-packed rows along x, and its lowest 32 atoms are held. The clean slab was relaxed in each semilocal method, also from one random shake, which found nothing lower by over 0.02 eV. No other reconstruction was tried, whatever the real face does.", "method": {"r²SCAN+rVV10": "Plane-wave PAW in the DFT code, with a cutoff of 450 eV (the middle of a smooth one), 3 × 3 k-points centred on Γ, Gaussian smearing of 0.15 eV extrapolated to zero, and a dipole correction. Sites and saddles were run without spin, unless a test of each found a lower magnetic state. Each site and saddle is converged to 0.03 eV/Å on DFT's own forces, and each saddle's DFT curvature along its path is negative or nearly zero, unless a doubt says otherwise. Forces had an SCF tolerance of 1e-6 eV an atom, which is looser than the default. Each energy had the default, and the program's search for lower electronic states.", "PBEsol": "Converged in the same way at its own lattice constant (+0.1%), with a cutoff of 420 eV. Its points began at r²SCAN+rVV10's, and it had no search of its own for other sites or paths.", "RPBE": "Converged in the same way at its own lattice constant (+3.2%), with a cutoff of 420 eV. Its points began at r²SCAN+rVV10's, and it had no search of its own for other sites or paths.", "search": "The learned potential PET-MAD-S v1.6.0 and then PET-OMAD-S v1.0.0, corrected to this case's 21 r²SCAN+rVV10 points, proposed the structures. From 5 unlike places it found 1 site and traced 1 path between sites, and 2 exchanges with one surface atom, of which DFT followed the lowest if it came within about 0.6 eV of the hops. Every energy here is DFT's, but which sites a saddle joins, and the stability of each point in other directions, rest on that corrected potential.", "left_out": "The energies have no zero-point or thermal part, and no spin–orbit coupling. The cell is neutral, and the surface has no defects but those named."}, "known_errors": ["No measurement on a strained, capped, alloyed or partly covered metal was compared. Against 87 measured barriers on flat faces, mostly of metals, r²SCAN+rVV10's median error is 26% (0.08 eV), more often too high than too low, which misses our mark of 20%. Between cases that share an adatom or a substrate and differ by over 0.1 eV, it has the right order in 169 of 186 pairs, with a mean error of 47% of the mean difference. The measurements have errors too, and those of different laboratories sometimes differ severalfold. On the 67 that all three have, the median errors are 25% in r²SCAN+rVV10, 26% in PBEsol and 19% in RPBE.", "Against 26 measured adsorption energies of metal atoms, nearly all on metals, r²SCAN+rVV10's median error is 26% (0.53 eV; always guessing the measured median gives 15%), and it binds too strongly in 21. That misses our mark of 10%.", "A harder search from other starts, begun on another potential, was made for 24 random cases of this sort. It changed none of 31 barriers by over 0.03 eV, and 2 more had a value in only one of the searches. Rearranged structures are only met by chance, and it met one over 0.1 eV below the usual search's lowest in 1 of those cases. In one its lowest site was 1.6 eV (20%) higher.", "In 15 random cases on flat metals, two more layers with a finer k-mesh and more vacuum changed barriers by a mean of 0.01 eV (2% of their mean size) and at most 0.03 eV, and adsorption energies by a mean of 0.04 eV (1% or less of their mean size) and at most 0.14 eV. In 1 case the larger cell gave no barrier. In one more the two cells' lowest sites were unlike structures, 2.8 eV apart.", "In 11 random cases on flat metals, a wider cell changed barriers by a mean of 0.01 eV (3% of their mean size) and at most 0.07 eV, and adsorption energies by a mean of 0.04 eV (1% of their mean size) and at most 0.11 eV. In one more the two cells' lowest sites were unlike structures, 1.1 eV apart."], "meanings": "An adsorption energy is from the clean slab and the free atom, and is negative where the atom binds. A barrier for hopping is the highest saddle on the lowest route that was found from the adatom's lowest site to a copy of it, less that site's energy. A structure counts as rearranged, and not as a site, if an atom of the slab has left its place, or if the adatom lies over 2 Å below where it would touch the slab from above (by covalent radii). In an exchange the adatom takes a surface atom's place, and that atom becomes the adatom. Its barrier also counts from the lowest site.", "energies_eV": {"barrier for hopping, in the easiest direction": {"r²SCAN+rVV10": 0.66, "PBEsol": 0.676, "RPBE": 0.509}, "barrier for exchange with a surface atom": {"r²SCAN+rVV10": 0.68, "PBEsol": 0.673, "RPBE": 0.619}, "adsorption energy": {"r²SCAN+rVV10": -3.845, "PBEsol": -3.717, "RPBE": -2.725}}, "agreement_between_methods": ["The barrier for hopping spans 0.167 eV among these 3 methods, or 27% of their mean size.", "The adsorption energy spans 1.120 eV among these 3 methods, or 33% of their mean size.", "Of the easiest hop and exchange, the easiest hop is lower in r²SCAN+rVV10 and RPBE, while the two lie within 0.02 eV in PBEsol.", "They agree on the sign of each energy that more than one of them gives."], "rates_per_second": {"about": "At 25, 100, 250 and 400 °C, for crossing one copy of that saddle from the site that its barrier counts from, by transition-state theory with no tunnelling or recrossing. Every method takes r²SCAN+rVV10's prefactors, which treat the adatom alone, on a held slab, as a quantum harmonic oscillator. The prefactors haven't been checked against measurements, and an error of 0.1 eV in a barrier changes a rate 49-fold at 25 °C and 5.6-fold at 400 °C.", "hopping, in the easiest direction": {"prefactor": "2.1e12, 2.1e12, 2.1e12, 2.1e12 (from vibrations of 2.3, 2.3 and 3.2 THz at the site, and 2.2 and 3.5 THz across the saddle)", "r²SCAN+rVV10": "1.5e1, 2.6e3, 9.3e5, 2.4e7", "PBEsol": "8.0e0, 1.6e3, 6.5e5, 1.8e7", "RPBE": "5.3e3, 2.8e5, 2.7e7, 3.3e8", "fastest_over_slowest": "6.7e2, 1.8e2, 41, 18"}, "exchange with a surface atom": {"prefactor": "2.1e12, 2.1e12, 2.1e12, 2.1e12 (assumed to be that for hopping in the easiest direction, so these rates may be tenfold off or more)", "r²SCAN+rVV10": "6.8e0, 1.4e3, 6.0e5, 1.7e7", "PBEsol": "9.0e0, 1.7e3, 7.0e5, 1.9e7", "RPBE": "7.3e1, 9.3e3, 2.3e6, 4.9e7", "fastest_over_slowest": "11, 6.7, 3.9, 2.9"}}, "routes_in_r²SCAN+rVV10": {"barrier for hopping, in the easiest direction": "Routes of this height span the whole plane. On the corrected potential one of them has 1 move, of 2.6 Å, and advances by (2.6, 0.0) Å.", "barrier for exchange with a surface atom": "On the corrected potential the Cu atom that is pushed out ends 3.8 Å from where the adatom was."}, "sites_and_saddles_in_r²SCAN+rVV10": {"lowest site": {"place": "a fourfold hollow", "nearest_neighbours_A": "1 Cu at 2.52, 3 Cu at 2.53", "height_over_the_clean_slab's_outermost_atom_A": 1.7, "most_displaced_atom_of_the_slab": "Cu, by 0.08 Å", "adatom's_Bader_charge_e": -0.41, "adatom's_Hirshfeld_moment_muB": 0.0, "change_in_the_work_function_eV": 0.01, "atoms_around_the_adatom_A": "Au 0.00 0.00 0.00; Cu 1.34 -1.33 -1.67; Cu -1.35 -1.33 -1.67; Cu 1.34 1.36 -1.66; Cu -1.35 1.36 -1.66; Cu 0.00 0.01 -3.35"}, "saddle of the hop": {"energy_over_the_lowest_site_eV": 0.66, "place": "a bridge", "nearest_neighbours_A": "2 Cu at 2.43", "height_over_the_clean_slab's_outermost_atom_A": 1.96, "most_displaced_atom_of_the_slab": "Cu, by 0.09 Å", "adatom's_Bader_charge_e": -0.37, "adatom's_Hirshfeld_moment_muB": 0.0, "change_in_the_work_function_eV": 0.03, "adatom's_rough_share_of_the_motion_along_the_path": 0.95, "atoms_around_the_adatom_A": "Au 0.00 0.00 0.00; Cu 1.38 0.00 -2.00; Cu -1.38 0.00 -2.00; Cu -1.29 -2.57 -1.93; Cu -1.30 2.57 -1.93; Cu 1.30 -2.57 -1.93; Cu 1.30 2.57 -1.93; Cu 0.00 1.31 -3.64; Cu 0.00 -1.31 -3.64"}, "saddle of the exchange": {"energy_over_the_lowest_site_eV": 0.68, "nearest_neighbours_A": "3 Cu at 2.44, 1 Cu at 2.70, 1 Cu at 2.72", "height_over_the_clean_slab's_outermost_atom_A": 1.04, "most_displaced_atom_of_the_slab": "Cu, by 1.64 Å, with its neighbours 2 Cu at 2.30, 1 Au at 2.44, 1 Cu at 2.47, 1 Cu at 2.54 Å", "adatom's_Bader_charge_e": -0.46, "adatom's_Hirshfeld_moment_muB": 0.0, "change_in_the_work_function_eV": 0.15, "adatom's_rough_share_of_the_motion_along_the_path": 0.51, "atoms_around_the_adatom_A": "Au 0.00 0.00 0.00; Cu -0.88 2.02 -1.03; Cu 2.03 -0.88 -1.03; Cu -1.72 -1.72 -0.09; Cu 0.50 0.49 -2.61; Cu 1.79 1.79 -0.98; Cu -2.07 0.53 -2.64; Cu 0.53 -2.07 -2.64; Cu -3.54 -0.68 -1.05; Cu -0.68 -3.54 -1.05; Cu -2.03 -2.04 -2.59; Cu -3.41 1.85 -1.05; Cu 1.86 -3.42 -1.05; Cu 3.10 0.53 -2.70; Cu 0.53 3.10 -2.70"}, "end of the exchange": {"nearest_neighbours_A": "1 Cu at 2.49, 1 Cu at 2.60, 2 Cu at 2.61, 2 Cu at 2.66, 1 Cu at 2.71, 2 Cu at 2.73", "height_over_the_clean_slab's_outermost_atom_A": 0.26, "most_displaced_atom_of_the_slab": "Cu, by 2.56 Å, with its neighbours 1 Cu at 2.34, 1 Cu at 2.41, 1 Cu at 2.42, 1 Au at 2.49 Å", "place": "in the place of the atom that it pushed out", "adatom's_Bader_charge_e": -0.51, "adatom's_Hirshfeld_moment_muB": 0.0, "change_in_the_work_function_eV": -0.08, "atoms_around_the_adatom_A": "Au 0.00 0.00 0.00; Cu -1.50 -1.50 1.30; Cu 1.25 1.25 -1.91; Cu -0.07 2.60 -0.24; Cu 2.60 -0.07 -0.24; Cu 1.24 -1.37 -1.90; Cu -1.37 1.24 -1.90; Cu -1.37 -1.37 -1.89; Cu -2.73 -0.06 -0.20; Cu -0.06 -2.73 -0.20; Cu 2.53 2.53 -0.26; Cu -0.07 -0.07 -3.61; Cu 2.53 -2.67 -0.26; Cu -2.67 2.53 -0.26; Cu -2.73 -2.73 -0.26"}}, "clean_surface": {"work_function_eV": {"r²SCAN+rVV10": 4.54, "PBEsol": 4.58, "RPBE": 4.27}, "top_layer's_d_band_centre_from_the_Fermi_level_eV": {"r²SCAN+rVV10": {"Cu": -2.43}}}, "free_atom": {"moment_muB": {"r²SCAN+rVV10": 1.0, "PBEsol": 1.0, "RPBE": 1.0}}, "run_times": ["r²SCAN+rVV10 relaxation of a bulk metal in the DFT code (1 atoms): 8 s on 8 vCPUs (AMD EPYC).", "r²SCAN+rVV10 relaxation of a clean slab (80 atoms): 387 s on 16 vCPUs (AMD EPYC).", "search for sites and paths on the learned potential PET-MAD-S v1.6.0 (81 atoms): 132 s on 8 vCPUs (Intel Xeon).", "r²SCAN+rVV10 single points that steer the search in the DFT code, 2 runs (81 atoms): 241 to 531 s each on 16 vCPUs (AMD EPYC 9755, Intel Xeon).", "search for sites and paths on the learned potential PET-OMAD-S v1.0.0, corrected to the DFT points so far, 2 runs (81 atoms): 177 to 208 s each on 8 vCPUs (AMD EPYC, Intel Xeon).", "r²SCAN+rVV10 points that settle a minimum, and its search for lower states, in the DFT code, 2 runs (81 atoms): 682 to 702 s each on 16 vCPUs (Intel Xeon).", "r²SCAN+rVV10 points that settle a saddle, and its search for lower states, in the DFT code, 2 runs (81 atoms): 555 to 575 s each on 16 vCPUs (Intel Xeon).", "r²SCAN+rVV10 single point of a clean slab, with the search for lower states, in the DFT code (80 atoms): 411 s on 16 vCPUs (AMD EPYC).", "r²SCAN+rVV10 states of a free atom in the DFT code (1 atoms): 21 s on 8 vCPUs (AMD EPYC).", "r²SCAN+rVV10 single points for the adatom's vibrations in the DFT code, 2 runs (81 atoms): 383 to 435 s each on 16 vCPUs (AMD EPYC 9755, Intel Xeon 6975P-C).", "PBEsol relaxation of a bulk metal in the DFT code (1 atoms): 7 s on 8 vCPUs (AMD EPYC).", "PBEsol relaxation of a clean slab, 2 runs (80 atoms): 22 to 308 s each on 16 vCPUs (AMD EPYC).", "PBEsol single point of a clean slab, with the search for lower states, in the DFT code (80 atoms): 300 s on 16 vCPUs (AMD EPYC).", "PBEsol states of a free atom in the DFT code (1 atoms): 10 s on 8 vCPUs (AMD EPYC).", "PBEsol points that settle a minimum, and its search for lower states, in the DFT code (81 atoms): 628 s on 16 vCPUs (AMD EPYC).", "PBEsol points that settle a saddle, and its search for lower states, in the DFT code, 2 runs (81 atoms): 372 to 1,008 s each on 16 vCPUs (Intel Xeon).", "RPBE relaxation of a bulk metal in the DFT code (1 atoms): 6 s on 8 vCPUs (AMD EPYC).", "RPBE relaxation of a clean slab, 2 runs (80 atoms): 18 to 238 s each on 16 vCPUs (AMD EPYC).", "RPBE single point of a clean slab, with the search for lower states, in the DFT code (80 atoms): 323 s on 16 vCPUs (AMD EPYC).", "RPBE states of a free atom in the DFT code (1 atoms): 9 s on 8 vCPUs (AMD EPYC).", "RPBE points that settle a minimum, and its search for lower states, in the DFT code (81 atoms): 250 s on 16 vCPUs (AMD EPYC).", "RPBE points that settle a saddle, and its search for lower states, in the DFT code, 2 runs (81 atoms): 318 to 414 s each on 16 vCPUs (AMD EPYC)."]}